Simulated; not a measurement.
{"formula": "Sc2HfCo2", "space_group": "Cmmm", "property": "relaxed structure and formation energy", "method": {"name": "r²SCAN", "program": "dft", "known_error": "On magnetic metals in our tests, it missed measured formation enthalpies by 0.08 eV per atom and volumes by 2% on average. Its competing phases and elements may have used any of our builds. Put on one zero, their energies agreed within 0.13 meV per atom in nine of ten, but about one magnetic run in fifty ended in another state."}, "notes": ["A learned potential took the relaxation's first steps, and DFT finished it. No distortion of lower symmetry was looked for, except any that an order of spins or orbitals brings, so the crystal may be unstable against one.", "The values with spin–orbit coupling rest on a further run, with no atom moved and the spins started along c. All the others leave it out.", "The hull is built from a list of measured and predicted phases of these elements, in the same method. Most of those were relaxed by a learned potential and then loosely by DFT, which in a few left the potential's cell as it was.", "In our tests the cohesive energies of 22 transition metals missed by 0.4 eV per atom on average, and a compound carries its elements' errors in proportion.", "The states at the Fermi level are averaged over about 0.1 eV.", "The formation energy is relative to hcp Sc (ferromagnetic in r²SCAN, unlike the real metal; the moments lower that metal by about 40 meV per Sc atom), hcp Hf and ferromagnetic fcc Co (lower in r²SCAN than its usual form).", "Our list of phases has no other structure of this formula, so none was compared.", "r²SCAN puts the magnetic metals Cr, Fe and Co too low in energy beside many of their compounds, so one that has been made can seem unstable, most of all where that element is among its competing phases. In our tests, the formation energies of CoSb, Co₂P, Zr₂Co, HfCo₂, FeGe, FeSi and Cr₃Si lay about 0.1 to 0.2 eV per atom above measured ones, but those of Pt's alloys with Cr or Fe (CrPt₃, FePt, FePt₃ and Fe₃Pt) lay about as far below.", "r²SCAN can give a metal moments that are too large, or that the real one lacks, and can choose the wrong order."], "values": {"formation_energy_eV_per_atom": -0.241, "energy_above_hull_meV_per_atom": 68, "cohesive_energy_eV_per_atom": 5.02, "band_gap_eV": 0.0, "states_at_fermi_level_per_eV_per_atom": 0.5, "unenhanced_sommerfeld_coefficient_mJ_per_K2_per_mol_of_atoms": 1.18, "density_g_per_cm3": 7.0, "volume_Å3_per_atom": 18.34, "magnetic_order": "antiferromagnetic", "kind_of_order_is_decided_in_this_method": true, "net_moment_μB_per_formula_unit": 0.0, "formation_energy_with_spin_orbit_eV_per_atom": -0.245, "band_gap_with_spin_orbit_eV": 0.0, "states_at_fermi_level_with_spin_orbit_per_eV_per_atom": 0.51, "dimensions_of_bonding": 3, "is_polar": false, "nearest_neighbours_Å": {"Hf–Co": 2.7, "Sc–Co": 2.72}, "neighbours": {"Sc": "4 Co at 2.72 Å, 6 Sc (2 at 3.10, 2 at 3.15 and 2 at 3.47 Å) and 1 Hf at 3.15 Å", "Hf": "8 Co at 2.70 Å, 4 Hf (2 at 3.10 and 2 at 3.15 Å) and 2 Sc at 3.15 Å", "Co": "4 Hf at 2.70 Å, 4 Sc at 2.72 Å and 5 Co (2 at 3.10, 1 at 3.12 and 2 at 3.15 Å)"}, "lowest_mixture_of_other_formulas": [{"formula": "ScHfCo2", "space_group": "P4/mmm", "share_of_atoms": 0.8, "formation_energy_eV_per_atom": -0.387, "structure_is_from": "Alexandria"}, {"formula": "Sc", "share_of_atoms": 0.2}], "energy_above_that_mixture_meV_per_atom": 68}, "structure": {"cell": {"a": 3.148, "b": 18.782, "c": 3.102}, "sites": [["Sc", "4i", 0, 0.1677, 0], ["Hf", "2a", 0, 0, 0], ["Co", "4j", 0, 0.4169, 0.5]], "relaxed_in": "r²SCAN", "before_relaxation": {"source": "a calculated one from the Alexandria database", "space_group": "Cmmm", "cell": {"a": 3.12, "b": 18.849, "c": 3.076}, "sites": [["Sc", "4i", 0, 0.1668, 0], ["Hf", "2a", 0, 0, 0], ["Co", "4j", 0, 0.4175, 0.5]]}}, "run_times": {"relaxation_and_ground_state": ["The learned potential PET-OMat, first guess at the structure, which DFT may not use (5 atoms): 9 s on 4 vCPUs (AMD EPYC).", "r²SCAN single point, 14 runs: from 12 s (5 atoms, 336 k-points, light settings) to 60 s (10 atoms, 192 k-points, spin-polarised, light settings) on 4 vCPUs (Intel Xeon), summing to 8.2 min.", "r²SCAN single point, 6 runs (10 atoms, spin-polarised): from 8 s (240 k-points, light settings) to 26 s (480 k-points) on 16 vCPUs, summing to 92 s.", "r²SCAN relaxation, 4 runs (spin-polarised): from 20 s (5 atoms, 384 k-points, 6 steps) to 47 s (10 atoms, 480 k-points, 5 steps) on 16 vCPUs (Intel Xeon), summing to 2.0 min.", "r²SCAN single point with band energies (10 atoms, 480 k-points, bands at 258 k-points, spin-polarised): 23 s on 16 vCPUs (AMD EPYC).", "r²SCAN single point with density of states (10 atoms, 98 k-points, 784-point k-mesh for the density of states, spin-polarised): 24 s on 16 vCPUs (Intel Xeon).", "r²SCAN+SOC single point with density of states (10 atoms, 98 k-points, 784-point k-mesh for the density of states): 68 s on 16 vCPUs (Intel Xeon).", "Together these used 2.0 vCPU-hours."]}}